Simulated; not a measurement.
{"formula": "Y2Ag", "space_group": "P4/mmm", "property": "a calculation that gave no result", "of": {"calculation": "magnetocrystalline anisotropy", "settings": {"functional": "r2SCAN", "self-consistent": false}}, "method": {"name": "magnetocrystalline anisotropy, for the crystal as relaxed in r²SCAN", "program": "dft"}, "notes": ["The remaining notes are on the crystal's structure and ground state.", "r²SCAN can give a metal moments that are too large, or that the real one lacks, and can choose the wrong order."], "caution": "The crystal's structure or ground state is in some doubt; see the notes after the results.", "structure": {"cell": {"a": 3.637, "c": 12.376}, "sites": [["Y", "1a", 0, 0, 0], ["Y", "1d", 0.5, 0.5, 0.5], ["Y", "2g", 0, 0, 0.2912], ["Ag", "2h", 0.5, 0.5, 0.1484]], "relaxed_in": "r²SCAN", "starting_structure": "a calculated one from the Alexandria database"}, "ground_state": {"method": "r²SCAN", "program": "dft", "energy_above_hull_meV_per_atom": 29, "magnetic_order": "antiferromagnetic"}, "notes_on_the_results": {"notes": ["The anisotropy is not settled, since the spins' response to spin–orbit coupling could not be solved.", "The remaining notes are on the crystal's structure and ground state.", "The crystal lies 29 meV per atom above another structure of this formula, one built by analogy with a form of Y₂Au, in space group Pnma."]}, "run_times": {"this_calculation": ["r²SCAN single point with force-theorem magnetic anisotropy, stopped by an error, 2 runs (12 atoms, 162 k-points, spin-polarised): 84 s to 2.6 min each on 16 vCPUs (Intel Xeon)."]}}